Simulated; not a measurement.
{"formula": "K2CuNbS4", "space_group": "Fddd", "property": "band gap under pressure", "method": {"name": "r²SCAN+rVV10, from cells of slightly less and more volume with the shape and atoms relaxed, at 0 K", "program": "dft", "known_error": "In our tests of r²SCAN on nine mostly stiff crystals without moments, the gap's dE/d ln V was on average 1.0 eV from the measured one and its dE/dP 7 meV per GPa, though a soft crystal's error per GPa can be many times that."}, "notes": ["The remaining notes are on the crystal's structure and ground state.", "r²SCAN+rVV10 puts Cu's and Ag's filled d levels too high, so such a compound's gap is typically 0.6 to 1.1 eV too narrow, and can close."], "caution": "Some of these results are doubtful; see the notes after them.", "structure": {"origin_choice": 2, "cell": {"a": 5.525, "b": 12.969, "c": 22.868}, "sites": [["K", "16g", 0.125, 0.125, 0.446], ["Cu", "8a", 0.125, 0.125, 0.125], ["Nb", "8b", 0.125, 0.125, 0.625], ["S", "32h", 0.1196, 0.2732, 0.9313]], "relaxed_in": "r²SCAN+rVV10", "starting_structure": "a measured one from the Crystallography Open Database"}, "values": {"gap_slope_with_pressure_meV_per_GPa": -8.0, "gap_slope_with_log_volume_eV": 0.18, "least_direct_gap_slope_with_log_volume_eV": -0.11, "hydrostatic_bulk_modulus_GPa": 22.8}, "ground_state": {"method": "r²SCAN+rVV10", "program": "dft", "energy_above_hull_meV_per_atom": 0, "band_gap_eV": 2.2, "magnetic_order": "none"}, "notes_on_the_results": {"notes": ["With 2% less and more volume (steps of 0.02 in ln V), and the shape and atoms relaxed, the pressure changes by +0.48 and −0.43 GPa, which is a bulk modulus of 22.8 GPa. Each 1% of volume changes a by 0.11%, b by 0.47% and c by 0.42%.", "The r²SCAN+rVV10 gap changes by −4 meV when squeezed and by +3 meV when stretched, so dE/d ln V is 0.18 eV and dE/dP is −8.0 meV per GPa.", "The least direct gap changes by +2 meV when squeezed and by −2 meV when stretched, so its dE/d ln V is −0.11 eV and its dE/dP is 4.9 meV per GPa.", "A slope of under 1 eV in the volume is within the method's error, so even its sign is unsure."]}, "run_times": {"this_property": ["r²SCAN+rVV10 relaxation in a fixed cell, 6 runs (16 atoms, 160 k-points): from 15 s (1 step) to 32 s (3 steps) on 16 vCPUs (AMD EPYC), summing to 2.1 min.", "r²SCAN+rVV10 single point with band energies, 3 runs (16 atoms, bands at 26 k-points): from 8 s (32 k-points) to 9 s (20 k-points) on 16 vCPUs (AMD EPYC), summing to 26 s.", "Together these used 41 vCPU-minutes."]}}